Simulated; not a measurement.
{"material": "amorphous SiO₂/largely crystalline HfO₂ with an oxide layer of 50% Dy and 50% Zr, at 3.6×10¹⁴ cations/cm²", "family": "thinner and thicker dipole layers between amorphous silica and largely crystalline hafnia", "design": {"dopant": "Dy", "codopant": "Zr", "share": 50, "cations": 4}, "added_cations_1e14_per_cm2": {"Dy": 1.81, "Zr": 1.81}, "method": "Learned potentials made this structure. NEP89 quenched the two films, and PET-MAD relaxed them, and then, with every mass set to 25 u, melted the middle of the stack at 5000 K, held it at 3200 K for 4.5 ps, cooled it to 1400 K in 9 ps and then to 100 K, and relaxed it. r²SCAN in our DFT code at 500 eV (PAW, Γ point, dipole correction) then relaxed it for up to 12 steps, towards 0.12 eV/Å. Atoms tagged 0 stayed where the potentials put them, and those tagged 2 moved as one body. The undoped stacks' and crystalline oxides' values were calculated beforehand in our DFT code, with the same PAW files. A threshold shift is the vacuum step of a blank, which is the same stack with a layer of HfO₂, less this stack's. The learned potential is poor for open 4f shells, so it melted Y in place of Dy, and only the DFT relaxation tells the two apart. There Dy is trivalent, with its 4f electrons held in the core, so their levels are left out of the gap. The blank's layer has as many cations as this one. What HSE06 adds to the blank is taken from a blank with eight. No cell was tested for whether bonds still join the silica to the hafnia.", "check_against_measurements": "At this dose the method failed its check. With La, Al and Y, mean shifts from the blank were 0.165 V off, where predicting no shift gives 0.166, though the three came out in the measured order. From the stack with no layer, which wasn't the check's zero, they were 0.05 V off. The measured values were interpolated or scaled from other doses, and the other elements and quantities are unchecked at this one. Measured with Dy alone, in other stacks: about −0.25 V from a 1 nm cap, of which an unknown share reached the interface (Van Elshocht et al., Journal of Vacuum Science and Technology B 27, 209, 2009). No measured shift was compared for Zr.", "limits": "There is no silicon channel, gate metal or fixed charge, and the layer was put at the interface by hand. The potentials have no explicit long-range electrostatics. PET-MAD's energies favour large dipoles more than r²SCAN's do, so it probably exaggerates differences between layers. The slab's free faces can set its gap. The melt's height is fixed by an assumed volume for each oxide, which the added thickness mostly repeats.", "note": "This is one small glass. Its step scatters from glass to glass by 0.6 to 1.2 V, depending on the layer, so only the mean of many is a prediction. A state's shares are as our DFT code divides it among the atoms, and another division would give other shares.", "caution": "Some of these results are doubtful; see the notes after them.", "zero_of_the_shifts": "The blank only adds HfO₂ to HfO₂, which should shift nothing, yet its vacuum step lies 0.21 ± 0.05 V from that of the stack with no layer, for an unknown cause. So the zero of these shifts is unsure by about that much, and those from the blank were mostly more negative than the measured ones. This layer's mean shift is negative from the blank and positive from the stack with no layer, so the calculation doesn't show which way it moves a threshold.", "threshold_shift_of_all_cells_V": {"mean": -0.064, "standard_error": 0.065, "cells": 128, "mean_from_the_stack_with_no_layer": 0.15}, "r2SCAN": {"vacuum_step_hafnia_less_silica_eV": -1.788, "slab_gap_eV": 3.832, "highest_filled_state_shares": {"O": 0.95, "Si": 0.02, "Hf": 0.02, "Dy": 0.01, "Zr": 0.0}, "lowest_empty_state_shares": {"O": 0.43, "Si": 0.0, "Hf": 0.57, "Dy": 0.0, "Zr": 0.0}, "threshold_shift_V": 0.366, "largest_force_left_eV_per_angstrom": 0.077, "dopants": {"Dy": {"effective_coordination_number": 4.32, "oxygen_bond_angstrom": 2.207, "share_of_its_oxygens_on_Si": 0.44, "share_of_its_oxygens_on_Hf": 0.67}, "Zr": {"effective_coordination_number": 4.42, "oxygen_bond_angstrom": 2.034, "share_of_its_oxygens_on_Si": 0.56, "share_of_its_oxygens_on_Hf": 0.44}}, "Si_O_Si_bridges": 39, "oxygens_on_one_Si": 18, "O_O_bonds": 0}, "HSE06_on_that_structure": {"vacuum_step_hafnia_less_silica_eV": -1.928, "slab_gap_eV": 4.893}, "structure_from_the_learned_potentials": {"cell_angstrom": [10.5, 10.5, 28.0], "elements": "O Si Si Si O O O Si O O O O O O O Si O O Si Si O O Si O O Si O O Si O Si O Si O Si O O O Si O O O O O Si Si O O O Si O O O O Si O O Si O O O O O Si O Si O Si Si Si O O O O Hf O O O Hf Hf O Hf O Hf Hf O O Hf O O O O Hf O O O O Hf Hf O O O Hf O O Hf O O O O Hf O Hf Hf O O Hf Hf Hf O O O O O O O O O Hf O O Hf Hf Hf Hf O O O O Hf O O O O Dy O O O O Zr Dy O O Zr O", "tags": "00010101100101010011101101110001011110000001000010010101011110101100010112121211111222221212111212222222112122211212121121221211112122121122211111111111111", "positions_angstrom": [[7.743, 0.365, 5.692], [9.655, 6.299, 8.311], [7.18, 1.645, 6.567], [8.489, 6.834, 11.16], [1.966, 5.513, 5.894], [3.044, 3.608, 10.008], [10.245, 7.582, 7.526], [2.779, 9.458, 10.375], [8.649, 0.379, 12.619], [6.762, 8.245, 5.498], [7.498, 1.3, 8.145], [4.089, 3.99, 14.957], [8.402, 5.485, 7.66], [2.111, 0.348, 10.942], [0.429, 5.288, 8.232], [9.546, 9.809, 11.838], [3.124, 0.401, 6.918], [3.268, 7.054, 7.656], [1.816, 8.515, 12.803], [4.224, 3.092, 11.055], [6.964, 6.466, 10.848], [9.973, 4.476, 5.94], [5.46, 5.896, 11.131], [6.888, 10.26, 10.313], [5.882, 6.712, 7.485], [10.432, 10.05, 15.584], [5.736, 10.4, 12.749], [5.006, 1.658, 10.871], [1.796, 0.036, 7.788], [5.55, 1.588, 6.368], [4.544, 6.226, 8.243], [1.185, 7.252, 13.609], [3.195, 3.532, 8.335], [9.311, 6.773, 9.788], [4.462, 2.734, 13.959], [4.088, 1.284, 14.591], [0.797, 0.547, 14.72], [1.057, 1.199, 8.683], [6.973, 10.341, 8.694], [4.412, 6.795, 5.358], [4.245, 4.676, 7.861], [9.366, 8.758, 5.506], [4.045, 2.17, 8.444], [3.512, 2.935, 12.574], [7.913, 9.271, 6.087], [8.308, 4.665, 6.263], [7.144, 5.593, 5.459], [2.264, 9.379, 8.834], [0.438, 9.449, 12.651], [2.872, 6.86, 6.079], [5.365, 10.351, 8.336], [4.624, 6.448, 9.836], [7.734, 9.245, 7.735], [10.03, 10.349, 10.382], [6.051, 6.814, 5.873], [0.417, 2.228, 11.216], [7.751, 3.126, 6.237], [5.484, 0.114, 11.159], [5.814, 2.019, 17.375], [2.222, 8.209, 11.251], [3.715, 0.353, 18.519], [1.903, 3.441, 7.323], [9.098, 5.976, 12.354], [0.908, 4.65, 6.8], [5.364, 4.254, 11.045], [4.205, 9.548, 17.707], [0.64, 10.018, 6.817], [0.274, 8.526, 6.326], [4.538, 0.976, 7.486], [0.729, 1.0, 10.274], [1.712, 7.989, 5.688], [4.36, 9.57, 10.642], [9.543, 0.414, 16.708], [2.03, 5.815, 20.821], [10.197, 2.334, 18.376], [10.003, 2.32, 20.614], [9.423, 8.952, 14.904], [2.031, 9.316, 20.823], [4.735, 9.871, 14.497], [4.79, 5.988, 18.556], [6.874, 0.364, 15.156], [10.195, 5.855, 18.388], [3.512, 9.348, 16.234], [3.496, 9.314, 22.221], [6.161, 0.571, 21.119], [7.276, 2.322, 20.822], [4.748, 5.82, 20.637], [6.161, 7.569, 21.119], [0.493, 0.552, 18.959], [4.791, 0.568, 22.594], [0.766, 9.051, 16.691], [7.607, 4.071, 22.638], [10.039, 9.273, 18.392], [5.62, 4.087, 18.948], [8.043, 9.592, 18.142], [7.273, 9.321, 20.824], [3.104, 6.446, 15.505], [3.496, 2.314, 22.221], [8.753, 2.32, 22.202], [10.046, 7.57, 22.568], [7.605, 0.572, 22.637], [10.002, 5.819, 20.614], [3.495, 5.814, 22.219], [4.748, 9.32, 20.638], [0.817, 5.923, 16.716], [2.288, 4.462, 16.121], [2.348, 7.564, 22.637], [0.337, 3.101, 16.67], [2.348, 4.065, 22.637], [4.792, 7.566, 22.594], [0.917, 0.565, 21.102], [3.019, 5.678, 17.872], [9.684, 3.961, 15.266], [0.916, 4.064, 21.099], [8.763, 4.637, 17.702], [2.348, 0.564, 22.642], [7.039, 3.814, 17.355], [8.753, 5.818, 22.201], [4.233, 2.25, 18.523], [0.588, 4.066, 19.056], [10.047, 4.066, 22.57], [8.2, 2.161, 18.262], [10.044, 0.569, 22.569], [4.792, 4.068, 22.595], [6.082, 5.687, 16.887], [4.749, 2.321, 20.638], [7.799, 2.944, 15.7], [6.209, 7.413, 18.942], [2.254, 7.517, 16.946], [3.766, 8.054, 18.285], [2.031, 2.313, 20.823], [7.043, 7.947, 17.238], [0.916, 7.566, 21.099], [8.752, 9.319, 22.202], [7.4, 0.684, 17.048], [7.275, 5.82, 20.822], [6.016, 2.809, 13.503], [9.399, 2.706, 13.753], [7.606, 7.569, 22.636], [6.161, 4.07, 21.12], [10.002, 9.319, 20.614], [8.755, 8.35, 11.844], [0.812, 7.624, 18.903], [9.046, 5.828, 15.039], [5.063, 6.153, 14.687], [3.138, 9.13, 13.544], [1.149, 4.002, 14.486], [2.969, 3.074, 17.398], [8.94, 7.382, 17.784], [7.625, 1.647, 13.788], [1.066, 2.125, 13.247], [5.959, 8.09, 15.387], [5.0, 6.347, 12.594], [9.713, 7.216, 13.844], [5.807, 9.737, 17.465]]}, "structure_after_r2SCAN": {"cell_angstrom": [10.5, 10.5, 28.0], "elements": "O Si Si Si O O O Si O O O O O O O Si O O Si Si O O Si O O Si O O Si O Si O Si O Si O O O Si O O O O O Si Si O O O Si O O O O Si O O Si O O O O O Si O Si O Si Si Si O O O O Hf O O O Hf Hf O Hf O Hf Hf O O Hf O O O O Hf O O O O Hf Hf O O O Hf O O Hf O O O O Hf O Hf Hf O O Hf Hf Hf O O O O O O O O O Hf O O Hf Hf Hf Hf O O O O Hf O O O O Dy O O O O Zr Dy O O Zr O", "tags": "00010101100101010011101101110001011110000001000010010101011110101100010112121211111222221212111212222222112122211212121121221211112122121122211111111111111", "positions_angstrom": [[7.743, 0.365, 5.692], [9.655, 6.299, 8.311], [7.18, 1.645, 6.567], [8.488, 6.884, 11.141], [1.966, 5.513, 5.894], [2.984, 3.608, 9.988], [10.245, 7.582, 7.526], [2.714, 9.456, 10.394], [8.594, 0.494, 12.576], [6.762, 8.245, 5.498], [7.498, 1.3, 8.145], [3.932, 4.082, 14.892], [8.402, 5.485, 7.66], [2.0, 0.322, 10.963], [0.429, 5.288, 8.232], [9.393, 9.86, 11.779], [3.124, 0.401, 6.918], [3.268, 7.054, 7.656], [1.736, 8.592, 12.817], [4.145, 3.106, 11.05], [7.006, 6.323, 10.928], [9.973, 4.476, 5.94], [5.447, 5.887, 11.125], [6.842, 10.293, 10.314], [5.882, 6.712, 7.485], [10.284, 10.244, 15.496], [5.674, 10.462, 12.723], [4.929, 1.679, 10.862], [1.796, 0.036, 7.788], [5.55, 1.588, 6.368], [4.544, 6.226, 8.243], [1.168, 7.43, 13.811], [3.195, 3.532, 8.335], [9.274, 6.843, 9.751], [4.346, 2.813, 13.935], [4.04, 1.377, 14.612], [0.63, 0.69, 14.555], [1.057, 1.199, 8.683], [6.973, 10.341, 8.694], [4.412, 6.795, 5.358], [4.245, 4.676, 7.861], [9.366, 8.758, 5.506], [4.045, 2.17, 8.444], [3.394, 2.966, 12.549], [7.913, 9.271, 6.087], [8.308, 4.665, 6.263], [7.144, 5.593, 5.459], [2.264, 9.379, 8.834], [0.238, 9.334, 12.601], [2.872, 6.86, 6.079], [5.365, 10.351, 8.336], [4.659, 6.48, 9.824], [7.734, 9.245, 7.735], [9.936, 10.389, 10.342], [6.051, 6.814, 5.873], [0.341, 2.279, 11.134], [7.751, 3.126, 6.237], [5.421, 0.143, 11.132], [5.688, 2.176, 17.282], [2.149, 8.212, 11.281], [3.584, 0.513, 18.418], [1.903, 3.441, 7.323], [9.307, 6.149, 12.291], [0.908, 4.65, 6.8], [5.286, 4.259, 11.042], [4.059, 9.698, 17.612], [0.64, 10.018, 6.817], [0.274, 8.526, 6.326], [4.538, 0.976, 7.486], [0.662, 1.011, 10.254], [1.712, 7.989, 5.688], [4.296, 9.588, 10.646], [9.436, 0.643, 16.628], [1.852, 5.968, 20.706], [10.08, 2.465, 18.24], [9.825, 2.472, 20.499], [9.24, 9.142, 14.886], [1.853, 9.468, 20.709], [4.662, 9.966, 14.445], [4.618, 6.144, 18.433], [6.826, 0.506, 15.074], [10.063, 6.016, 18.263], [3.351, 9.483, 16.152], [3.318, 9.467, 22.106], [5.983, 0.724, 21.004], [7.098, 2.475, 20.707], [4.57, 5.973, 20.522], [5.983, 7.722, 21.005], [0.363, 0.694, 18.866], [4.613, 0.721, 22.479], [0.631, 9.246, 16.592], [7.429, 4.224, 22.523], [9.903, 9.42, 18.288], [5.475, 4.24, 18.849], [7.912, 9.764, 18.021], [7.095, 9.473, 20.709], [3.053, 6.549, 15.468], [3.318, 2.466, 22.106], [8.575, 2.472, 22.087], [9.867, 7.722, 22.454], [7.427, 0.725, 22.522], [9.824, 5.971, 20.499], [3.317, 5.967, 22.104], [4.57, 9.472, 20.523], [0.656, 6.109, 16.574], [2.142, 4.615, 16.037], [2.17, 7.716, 22.523], [0.219, 3.274, 16.552], [2.17, 4.217, 22.522], [4.614, 7.718, 22.48], [0.738, 0.717, 20.987], [2.817, 5.844, 17.813], [9.513, 4.209, 15.213], [0.738, 4.217, 20.984], [8.658, 4.834, 17.435], [2.17, 0.716, 22.527], [6.914, 3.969, 17.26], [8.575, 5.971, 22.087], [4.104, 2.409, 18.413], [0.405, 4.219, 18.942], [9.869, 4.219, 22.455], [8.084, 2.365, 18.168], [9.866, 0.722, 22.455], [4.614, 4.22, 22.48], [5.919, 5.81, 16.79], [4.571, 2.474, 20.523], [7.646, 3.101, 15.608], [6.057, 7.562, 18.827], [2.118, 7.681, 16.805], [3.63, 8.198, 18.181], [1.853, 2.466, 20.708], [6.914, 8.122, 17.147], [0.738, 7.718, 20.984], [8.574, 9.471, 22.087], [7.268, 0.867, 16.954], [7.097, 5.972, 20.708], [5.892, 2.923, 13.459], [9.253, 2.93, 13.683], [7.428, 7.722, 22.521], [5.983, 4.223, 21.005], [9.823, 9.472, 20.499], [8.522, 8.447, 11.766], [0.668, 7.779, 18.792], [8.813, 6.058, 14.933], [4.984, 6.23, 14.637], [3.048, 9.287, 13.48], [0.966, 4.259, 14.4], [2.82, 3.235, 17.331], [8.796, 7.547, 17.731], [7.537, 1.8, 13.704], [0.876, 2.37, 13.182], [5.808, 8.224, 15.311], [4.947, 6.403, 12.548], [9.67, 7.424, 13.818], [5.659, 9.9, 17.345]]}, "notes_on_the_results": {"known_limit": "Where our DFT code holds a lanthanide's 4f shell in the core, it uses pslibrary's PAW files with an added f projector. That projector was set by agreement with VASP, so a repeat in VASP isn't wholly independent. "}, "run_times": ["melt and quench of 2 cells with the learned potential PET-MAD, 64 runs (155 atoms): 1,913 to 5,503 s each on 4 vCPUs (AMD EPYC, Intel Xeon).", "r²SCAN relaxation in our DFT code, 128 runs (155 atoms): 96 to 713 s each on 16 vCPUs (AMD EPYC, Intel Xeon).", "HSE06 single point in our DFT code, 4 runs (155 atoms): 552 to 812 s each on 16 vCPUs (AMD EPYC)."]}